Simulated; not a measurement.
{"fragment": "BBB", "formula": "B3", "face": "MnP-type RhSi(011)", "about": "Part of a survey of atoms and small clusters of C, B, Si and P, some with N or O, which a precursor or co-reactant might leave in the thermal atomic layer deposition of RhSi on itself. The slab was cut from the crystal at rev-vdW-DF2's lattice (a = 5.570, b = 3.107, c = 6.393 Å), and is 7.0 Å thick, with its lowest 50% of atoms held and Si outermost. In rev-vdW-DF2 it had the lowest surface energy of 38 endings of 9 low-index faces that aren't polar, each in its smallest cell, at chemical potentials midway between those of the film's equilibria with its two neighbouring solids. In rev-vdW-DF2's tests of this slab with Cl, CO and an adatom, a finer k-mesh than the energies' moved an energy of adsorption by up to 0.02 eV (1.2%), and more held layers by 0.05 eV (3.8%), where the percentages are of those energies' mean size. The film is taken to be this form of the crystal, though it may grow in another, or be amorphous.", "method": "Plane-wave PAW DFT. rev-vdW-DF2 made the structures and vibrations, from starts that learned potentials proposed, and r²SCAN+rVV10, optB88-vdW and RPBE are single points on those structures. optB88-vdW is close kin to rev-vdW-DF2, so their agreement shows little, and RPBE has no dispersion, so it binds large fragments too weakly. A star marks what is adsorbed. Each fragment is alone in its cell on a clean face, where a film that grows is crowded and rough. Energies are electronic, with no zero-point energy unless they say so. The slab is Rh48Si48, with its lowest 48 atoms held, in a cell of 1.58 nm² by 22.5 Å, with a dipole correction. Its k-mesh is 2×2 shifted for structures and 2×2 shifted for energies, which are extrapolated from a Gaussian smearing of 0.2 eV. Each energy had a search for lower electronic states. rev-vdW-DF2's also tested for a magnet, and the other methods have spin only where it found one. Free molecules and solids were relaxed in rev-vdW-DF2 too, in cells and meshes of their own, and each method has one cutoff for them and the slab. Atoms count as bonded within 1.22 times the sum of their covalent radii plus 0.1 Å, and hollows of different stacking aren't told apart. Wavenumbers are with the slab held still, so by the reduced mass the stretch of a bond to one of its atoms is too low, by up to about half where that atom is much the lighter.", "search": "The learned potential PET-MAD relaxed 112 starts, which were made by docking it at random sites. It then tried 64 changes to the lowest. Another learned potential relaxed 144 more starts. DFT relaxed 5 of the proposed structures.", "known_errors": ["Against 9 binding energies of H, O and small molecules on Ru, Rh and Ir, derived from measurements, the mean absolute error was 0.33 eV (29% of the mean size) in rev-vdW-DF2, 0.49 (43%) in r²SCAN+rVV10, 0.33 (29%) in optB88-vdW and 0.29 (25%) in RPBE. In rev-vdW-DF2, all of them were too strong. RPBE's error is mostly that of NH₃ and two alkanes, which it binds too weakly or not at all. In rev-vdW-DF2, 7 differences between them of over 0.2 eV (0.61 on average) were 25% off, and 100% had the right sign. So rev-vdW-DF2 missed our pass mark (0.2 eV and 25%, with differences under 50% off and 85% right in sign). Trends between faces are barely tested. No measured case had a halogen, a precursor or a large ligand, or was on Mo or a compound.", "No measured case had B, Si, P, a bare cluster or a C–C scission, and the error in an energy of formation grows with each atom.", "A random 75 early fragments were searched again, about three times as hard and from another seed. In rev-vdW-DF2 that found a state over 0.1 eV lower (3% of a mean formation energy) in 6 of them, by at most 0.8 eV. The larger ones among them had had about 50 to 65 starts on PET-MAD, where later ones have 112."], "first_starts_that_became_something_else_on_PET-MAD": {"cyclo[BBB]*": 17}, "formation_energy_eV": {"reaction": "3 BH3(g) → BBB* + 4.5 H2(g)", "rev-vdW-DF2": -1.22, "r²SCAN+rVV10": -1.11, "optB88-vdW": -0.87, "RPBE": -0.72, "range": "0.50 eV, 51% of their mean size (0.35 eV without RPBE)", "signs": "agree"}, "formation_energy_per_atom_eV": {"rev-vdW-DF2": -0.41, "r²SCAN+rVV10": -0.37, "optB88-vdW": -0.29, "RPBE": -0.24}, "in_rev-vdW-DF2": {"bonded": "B to 2 Rh and 2 Si; B to 2 Rh and 1 Si; B to 3 Rh and 2 Si", "bonds_to_the_slab_Å": {"B1–Si(s)": [1.98, 2.22], "B1–Rh(s)": [2.19, 2.48], "B2–Si(s)": [2.1], "B2–Rh(s)": [2.28, 2.65], "B3–Si(s)": [2.15, 2.28], "B3–Rh(s)": [2.21, 2.26, 2.49]}, "own_bonds_Å": {"B1–B2": 1.62, "B2–B3": 1.65}, "bader_charge_e": -1.07, "bader_charges_e": {"B1": -0.54, "B2": -0.35, "B3": -0.18}, "work_function_eV": {"clean": 4.84, "with_it": 4.96}, "d_band_centre_of_the_bonded_atoms_when_clean_eV": -2.06, "largest_move_of_a_slab_atom_Å": 0.38, "wavenumbers_cm-1": "196 270 298 328 439 477 494 810 1075", "poses_and_their_eV_above_it_on_the_structures_mesh": [["B to 2 Rh and 2 Si; B to 2 Rh and 1 Si; B to 3 Rh and 2 Si", 0.0], ["B to 3 Rh and 2 Si; B to 2 Rh; B to 1 Rh and 1 Si", 0.09], ["B to 2 Rh; B to 1 Rh and 1 Si; B to 2 Rh and 2 Si", 0.24], ["B to 2 Rh and 2 Si; B to 1 Rh and 1 Si; B to 2 Rh", 0.28]], "structure_Å": "B1 0.00 0.00 1.08; B2 -1.62 -0.05 1.09; B3 -2.95 -0.86 0.54; Rh(s) -0.71 0.47 -0.94; Rh(s) 1.26 -1.45 -0.49; Si(s) 1.59 0.86 0.26; Si(s) -0.93 -1.88 0.36; Rh(s) -3.28 1.45 -0.34; Si(s) -2.77 -0.66 -1.59; Rh(s) -4.93 -0.95 -0.44; Rh(s) -2.97 -2.88 -0.47"}, "run_times": ["a search for a fragment's poses with the learned potential PET-MAD (99 atoms): 327 s on 16 vCPUs (Intel Xeon).", "relaxations with a learned potential, and not DFT (99 atoms): 10 s on one shared H100.", "rev-vdW-DF2 relaxation of a slab, 6 runs (96 to 99 atoms): 34 to 186 s each on 16 vCPUs (AMD EPYC, Intel Xeon).", "rev-vdW-DF2 single point on a slab, with a search for lower electronic states, 3 runs (96 to 99 atoms): 20 to 254 s each on 16 vCPUs (AMD EPYC).", "r²SCAN+rVV10 single point on a slab, with a search for lower electronic states, 2 runs (96 to 99 atoms): 98 to 148 s each on 16 vCPUs (AMD EPYC).", "optB88-vdW single point on a slab, with a search for lower electronic states, 2 runs (96 to 99 atoms): 34 to 41 s each on 16 vCPUs (AMD EPYC, Intel Xeon).", "RPBE single point on a slab, with a search for lower electronic states, 2 runs (96 to 99 atoms): 19 to 33 s each on 16 vCPUs (AMD EPYC).", "rev-vdW-DF2 force constants of an adsorbate by finite differences in the DFT code (99 atoms): 341 s on 16 vCPUs (AMD EPYC)."]}